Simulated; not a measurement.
{"material": "amorphous SiO₂/largely crystalline HfO₂ with an oxide layer of 50% Sr and 50% Zr", "family": "dipole layers between amorphous silica and largely crystalline hafnia", "design": {"dopant": "Zr", "codopant": "Sr", "share": 50}, "added_cations_1e14_per_cm2": {"Sr": 3.63, "Zr": 3.63}, "method": "Learned potentials made this structure. NEP89 quenched the two films, and PET-MAD relaxed them, and then, with every mass set to 25 u, melted the middle of the stack at 5000 K, held it at 3200 K for 4.5 ps, cooled it to 1400 K in 9 ps and then to 100 K, and relaxed it. r²SCAN at 500 eV (PAW, Γ point, dipole correction) then relaxed it for up to 12 steps, towards 0.12 eV/Å. Atoms tagged 0 stayed where the potentials put them, and those tagged 2 moved as one body. The undoped stacks' and crystalline oxides' values were calculated beforehand in the DFT code, with the same PAW files. A threshold shift is the vacuum step of a blank, which is the same stack with a layer of HfO₂, less this stack's.", "check_against_measurements": "This method missed its check: for six elements, differences between mean shifts were 0.32 V off, where 0.25 was allowed and predicting no change gives 0.44. That supports a large change's direction, and not its size. The other quantities are unchecked. Measured with Sr alone, in other stacks: the most negative of five caps of unknown dose (Kirsch et al., Applied Physics Letters, 2008), whose shifts were 0.25 to 0.6 V in size (Sivasubramani et al., VLSI Symposium 2007). No measured shift was compared for Zr.", "limits": "There is no silicon channel, gate metal or fixed charge, and the layer was put at the interface by hand. The potentials have no explicit long-range electrostatics. PET-MAD's energies favour large dipoles more than r²SCAN's do, so it probably exaggerates differences between layers. The slab's free faces can set its gap. The melt's height is fixed by an assumed volume for each oxide, which the added thickness mostly repeats.", "note": "This is one small glass. Its step scatters from glass to glass by 0.6 to 1.2 V, depending on the layer, so only the mean of many is a prediction. A state's shares are as the DFT code divides it among the atoms, and another division would give other shares.", "zero_of_the_shifts": "The blank only adds HfO₂ to HfO₂, which should shift nothing, yet its vacuum step lies 0.26 ± 0.05 V from that of the stack with no layer, for an unknown cause. So the zero of these shifts is unsure by about that much, and those from the blank were mostly more negative than the measured ones.", "threshold_shift_of_all_cells_V": {"mean": -0.602, "standard_error": 0.078, "cells": 128, "mean_from_the_stack_with_no_layer": -0.338}, "r2SCAN": {"vacuum_step_hafnia_less_silica_eV": -0.28, "slab_gap_eV": 4.034, "highest_filled_state_shares": {"Si": 0.0, "O": 0.94, "Hf": 0.06, "Zr": 0.0, "Sr": 0.0}, "lowest_empty_state_shares": {"Si": 0.05, "O": 0.56, "Hf": 0.25, "Zr": 0.09, "Sr": 0.06}, "threshold_shift_V": -1.264, "largest_force_left_eV_per_angstrom": 0.097, "dopants": {"Sr": {"effective_coordination_number": 5.34, "oxygen_bond_angstrom": 2.534, "share_of_its_oxygens_on_Si": 0.35, "share_of_its_oxygens_on_Hf": 0.6}, "Zr": {"effective_coordination_number": 4.68, "oxygen_bond_angstrom": 2.038, "share_of_its_oxygens_on_Si": 0.28, "share_of_its_oxygens_on_Hf": 0.56}}, "Si_O_Si_bridges": 44, "oxygens_on_one_Si": 8, "O_O_bonds": 0}, "structure_from_the_learned_potentials": {"cell_angstrom": [10.5, 10.5, 29.0], "elements": "Si O Si Si Si O O O O Si O O Si O O O O O Si O O Si O O Si Si O Si O Si O O O O Si O O Si O Si O O O Si Si O Si Si Si O Si O O O Si O O O O O O O O Si O O O O O Si O O Hf O Hf O O O O O O Hf O O O Hf Hf O Hf O O Hf Hf Hf O O Hf O Hf O O Hf Hf Hf O Hf O O O Hf O O Hf Hf Hf O O O O O O Hf O O Hf O O O O O O O O O O Hf O O Hf Hf O O O O O O O O Zr O Sr Sr O O Zr O O O O Sr Sr Zr Zr O", "tags": "00001001110001000001110011011001110110111000011011000011100110111100100022121212221221212222211121112112212222112212212112211122222111111211111111111111111111111111", "positions_angstrom": [[8.664, 9.329, 6.162], [10.185, 8.838, 6.101], [7.684, 6.596, 6.015], [7.259, 2.282, 8.441], [8.887, 8.488, 11.152], [2.057, 10.131, 6.083], [5.978, 1.662, 7.647], [2.732, 5.508, 11.21], [4.446, 7.462, 11.84], [2.807, 2.392, 8.981], [9.453, 3.037, 5.168], [3.985, 9.291, 7.558], [4.941, 5.082, 6.188], [10.185, 0.096, 9.182], [10.035, 4.465, 7.417], [1.264, 8.725, 8.146], [8.048, 9.364, 7.682], [1.68, 3.224, 8.214], [7.469, 8.053, 8.481], [3.497, 9.948, 12.469], [3.562, 7.314, 9.398], [1.036, 2.168, 11.506], [6.226, 5.941, 5.672], [8.746, 0.332, 5.551], [5.277, 4.373, 9.11], [3.938, 6.41, 10.687], [8.416, 2.32, 7.325], [9.173, 0.777, 10.269], [4.16, 3.216, 9.282], [5.539, 1.998, 6.101], [4.389, 0.881, 5.831], [3.018, 5.494, 16.769], [1.766, 9.763, 10.572], [7.821, 1.386, 9.656], [3.386, 0.126, 6.872], [2.22, 2.015, 10.428], [0.547, 4.893, 9.885], [2.026, 5.938, 6.035], [8.752, 7.778, 12.566], [4.707, 9.117, 11.745], [6.756, 3.712, 9.034], [6.88, 1.986, 5.178], [7.811, 8.13, 5.413], [4.512, 8.522, 8.859], [0.859, 4.606, 8.331], [1.478, 1.045, 12.606], [1.881, 9.984, 12.184], [1.22, 8.806, 6.525], [1.165, 5.095, 11.38], [5.186, 5.401, 10.377], [9.922, 4.499, 5.788], [8.8, 5.603, 5.393], [1.813, 5.718, 7.636], [5.887, 7.891, 8.34], [2.933, 6.791, 15.745], [0.351, 6.104, 12.244], [7.73, 8.05, 10.075], [4.932, 5.23, 7.791], [3.539, 5.602, 5.57], [1.201, 3.632, 12.168], [1.018, 8.998, 13.037], [0.9, 5.006, 5.272], [4.78, 9.479, 10.163], [0.634, 9.298, 9.505], [10.029, 1.958, 10.991], [10.242, 8.193, 10.277], [4.967, 3.49, 5.877], [1.839, 7.519, 5.782], [8.786, 10.131, 11.354], [8.409, 1.913, 5.754], [7.998, 6.759, 7.629], [3.024, 1.074, 8.116], [6.205, 5.19, 22.306], [7.317, 3.44, 22.016], [4.6, 10.282, 19.711], [10.038, 10.438, 21.818], [0.523, 3.641, 17.97], [7.647, 1.691, 23.83], [8.333, 0.156, 17.956], [4.838, 1.688, 23.782], [10.037, 3.433, 21.814], [3.541, 10.437, 23.405], [3.576, 5.423, 19.597], [2.068, 10.437, 22.013], [7.318, 10.442, 22.016], [1.874, 8.758, 18.405], [0.953, 1.687, 22.295], [5.993, 5.143, 20.216], [0.955, 8.688, 22.298], [2.396, 8.688, 23.828], [2.396, 1.69, 23.821], [8.793, 3.438, 23.403], [0.955, 5.186, 22.296], [9.682, 3.487, 19.675], [8.773, 5.195, 19.933], [8.391, 3.144, 18.046], [6.206, 8.692, 22.304], [8.19, 1.035, 15.028], [9.73, 6.898, 19.631], [8.794, 6.946, 17.853], [4.789, 10.44, 21.822], [5.083, 6.92, 19.683], [1.92, 5.035, 18.506], [8.792, 10.44, 23.405], [7.649, 5.189, 23.832], [1.421, 1.663, 17.907], [10.09, 1.688, 23.774], [4.839, 5.189, 23.781], [2.067, 6.938, 22.014], [6.202, 1.691, 22.305], [4.746, 3.446, 15.482], [5.073, 0.569, 15.311], [3.541, 6.937, 23.406], [3.539, 3.438, 23.405], [9.677, 10.322, 19.727], [10.036, 6.936, 21.814], [4.839, 8.687, 23.778], [3.663, 8.402, 19.283], [2.396, 5.187, 23.827], [8.504, 1.617, 20.14], [5.657, 1.736, 20.163], [8.795, 6.938, 23.406], [7.649, 8.694, 23.832], [0.604, 1.675, 19.899], [4.677, 3.662, 19.735], [2.773, 8.189, 16.584], [4.788, 6.938, 21.821], [10.091, 5.186, 23.771], [4.788, 3.438, 21.823], [2.068, 3.439, 22.01], [10.091, 8.683, 23.774], [1.833, 6.66, 14.616], [0.826, 8.815, 20.165], [5.935, 8.764, 20.156], [2.884, 0.222, 18.674], [5.309, 5.178, 16.411], [0.791, 5.032, 20.191], [7.317, 6.941, 22.021], [7.212, 1.712, 18.649], [8.361, 7.168, 16.034], [7.071, 8.558, 15.277], [8.769, 8.636, 19.95], [0.41, 10.162, 17.952], [5.586, 6.661, 17.79], [1.015, 6.874, 18.346], [5.675, 3.345, 17.962], [4.491, 6.683, 15.166], [5.905, 1.69, 12.925], [9.412, 10.5, 16.234], [3.079, 3.021, 18.559], [5.164, 8.872, 16.608], [3.722, 2.124, 13.635], [7.015, 5.559, 15.554], [2.632, 1.67, 16.238], [6.589, 0.335, 13.991], [5.538, 0.441, 18.013], [9.53, 5.993, 14.918], [0.034, 1.6, 16.349], [6.019, 9.29, 12.631], [9.271, 3.652, 15.905], [6.485, 6.985, 13.411], [0.115, 7.327, 13.819], [4.45, 1.932, 16.779], [9.823, 8.625, 15.457]]}, "structure_after_r2SCAN": {"cell_angstrom": [10.5, 10.5, 29.0], "elements": "Si O Si Si Si O O O O Si O O Si O O O O O Si O O Si O O Si Si O Si O Si O O O O Si O O Si O Si O O O Si Si O Si Si Si O Si O O O Si O O O O O O O O Si O O O O O Si O O Hf O Hf O O O O O O Hf O O O Hf Hf O Hf O O Hf Hf Hf O O Hf O Hf O O Hf Hf Hf O Hf O O O Hf O O Hf Hf Hf O O O O O O Hf O O Hf O O O O O O O O O O Hf O O Hf Hf O O O O O O O O Zr O Sr Sr O O Zr O O O O Sr Sr Zr Zr O", "tags": "00001001110001000001110011011001110110111000011011000011100110111100100022121212221221212222211121112112212222112212212112211122222111111211111111111111111111111111", "positions_angstrom": [[8.664, 9.329, 6.162], [10.185, 8.838, 6.101], [7.684, 6.596, 6.015], [7.259, 2.282, 8.441], [8.894, 8.473, 11.153], [2.057, 10.131, 6.083], [5.978, 1.662, 7.647], [2.704, 5.502, 11.164], [4.414, 7.455, 11.823], [2.806, 2.39, 8.982], [9.453, 3.037, 5.168], [3.985, 9.291, 7.558], [4.941, 5.082, 6.188], [10.187, 0.093, 9.176], [10.035, 4.465, 7.417], [1.264, 8.725, 8.146], [8.048, 9.364, 7.682], [1.68, 3.224, 8.214], [7.469, 8.053, 8.481], [3.512, 9.935, 12.465], [3.556, 7.312, 9.376], [1.045, 2.159, 11.509], [6.226, 5.941, 5.672], [8.746, 0.332, 5.551], [5.275, 4.371, 9.108], [3.916, 6.408, 10.671], [8.416, 2.32, 7.325], [9.177, 0.769, 10.27], [4.165, 3.207, 9.259], [5.539, 1.998, 6.101], [4.389, 0.881, 5.831], [3.062, 5.46, 16.704], [1.779, 9.763, 10.559], [7.829, 1.389, 9.65], [3.386, 0.126, 6.872], [2.222, 2.01, 10.424], [0.52, 4.877, 9.874], [2.026, 5.938, 6.035], [8.761, 7.759, 12.56], [4.718, 9.1, 11.74], [6.757, 3.716, 9.024], [6.88, 1.986, 5.178], [7.811, 8.13, 5.413], [4.512, 8.522, 8.859], [0.859, 4.606, 8.331], [1.49, 1.03, 12.598], [1.895, 9.971, 12.175], [1.22, 8.806, 6.525], [1.144, 5.082, 11.369], [5.168, 5.396, 10.372], [9.922, 4.499, 5.788], [8.8, 5.603, 5.393], [1.813, 5.718, 7.636], [5.887, 7.891, 8.34], [2.992, 6.746, 15.671], [0.314, 6.087, 12.212], [7.739, 8.039, 10.067], [4.932, 5.23, 7.791], [3.539, 5.602, 5.57], [1.193, 3.626, 12.158], [1.031, 8.982, 13.014], [0.9, 5.006, 5.272], [4.78, 9.477, 10.158], [0.635, 9.297, 9.508], [10.036, 1.944, 10.996], [10.249, 8.187, 10.27], [4.967, 3.49, 5.877], [1.839, 7.519, 5.782], [8.791, 10.116, 11.341], [8.409, 1.913, 5.754], [7.998, 6.759, 7.629], [3.024, 1.074, 8.116], [6.242, 5.16, 22.247], [7.354, 3.41, 21.957], [4.651, 10.25, 19.661], [10.075, 10.408, 21.759], [0.593, 3.601, 17.904], [7.685, 1.661, 23.771], [8.4, 0.131, 17.902], [4.876, 1.658, 23.723], [10.074, 3.403, 21.755], [3.578, 10.408, 23.346], [3.617, 5.386, 19.533], [2.106, 10.407, 21.954], [7.356, 10.413, 21.957], [1.922, 8.716, 18.333], [0.991, 1.658, 22.236], [6.033, 5.112, 20.156], [0.992, 8.658, 22.239], [2.434, 8.659, 23.769], [2.433, 1.66, 23.762], [8.83, 3.408, 23.344], [0.992, 5.156, 22.237], [9.745, 3.466, 19.613], [8.833, 5.174, 19.835], [8.465, 3.098, 17.969], [6.243, 8.662, 22.245], [8.256, 0.986, 14.984], [9.779, 6.889, 19.577], [8.802, 7.019, 17.817], [4.826, 10.411, 21.763], [5.118, 6.882, 19.627], [1.965, 5.01, 18.443], [8.83, 10.41, 23.346], [7.687, 5.159, 23.773], [1.487, 1.628, 17.84], [10.128, 1.659, 23.715], [4.877, 5.159, 23.722], [2.104, 6.908, 21.955], [6.24, 1.661, 22.246], [4.798, 3.398, 15.443], [5.146, 0.536, 15.287], [3.579, 6.907, 23.347], [3.576, 3.408, 23.346], [9.734, 10.294, 19.674], [10.073, 6.907, 21.755], [4.876, 8.658, 23.719], [3.714, 8.37, 19.191], [2.433, 5.158, 23.768], [8.551, 1.597, 20.093], [5.705, 1.708, 20.106], [8.832, 6.908, 23.347], [7.686, 8.664, 23.772], [0.658, 1.641, 19.83], [4.73, 3.635, 19.685], [2.818, 8.143, 16.507], [4.825, 6.908, 21.762], [10.128, 5.156, 23.712], [4.825, 3.408, 21.764], [2.105, 3.41, 21.95], [10.128, 8.653, 23.715], [1.899, 6.608, 14.527], [0.875, 8.771, 20.092], [5.968, 8.732, 20.093], [2.94, 0.181, 18.606], [5.366, 5.129, 16.372], [0.846, 4.993, 20.128], [7.354, 6.912, 21.962], [7.285, 1.684, 18.601], [8.388, 7.151, 15.994], [7.096, 8.53, 15.214], [8.819, 8.626, 19.935], [0.468, 10.125, 17.876], [5.61, 6.618, 17.734], [1.047, 6.836, 18.269], [5.736, 3.346, 17.906], [4.548, 6.639, 15.099], [5.96, 1.62, 12.899], [9.49, 10.466, 16.193], [3.153, 2.976, 18.48], [5.199, 8.838, 16.58], [3.773, 2.008, 13.673], [7.057, 5.538, 15.502], [2.707, 1.614, 16.171], [6.656, 0.274, 13.977], [5.598, 0.418, 17.968], [9.594, 5.966, 14.924], [0.111, 1.564, 16.272], [6.042, 9.242, 12.601], [9.359, 3.606, 15.826], [6.494, 6.928, 13.385], [0.153, 7.294, 13.821], [4.509, 1.906, 16.77], [9.856, 8.585, 15.4]]}, "run_times": ["melt and quench of 2 cells with the learned potential PET-MAD, 64 runs (164 atoms): 3,184 to 4,962 s each on 4 vCPUs (AMD EPYC, Intel Xeon).", "r²SCAN relaxation, 128 runs (164 atoms): 120 to 1,260 s each on 16 vCPUs (AMD EPYC, Intel Xeon).", "HSE06 single point, 4 runs (164 atoms): 461 to 1,024 s each on 16 vCPUs (AMD EPYC, Intel Xeon)."]}